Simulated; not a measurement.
{"formula": "BaTa2V2O11", "space_group": "R-3m", "property": "quasiparticle band gap", "method": {"name": "G₀W₀ from r²SCAN with the DFT code's correction for the incomplete basis, without phonons or spin–orbit coupling, but for the values that name the coupling", "program": "The DFT code, with the basis correction from", "known_error": "In our tests on 28 compounds of Ti, V or Cr, G₀W₀ from r²SCAN with the basis correction and the self-energy's diagonal alone missed 9 measured band gaps by 0.3 eV on average (by 6% in the median) and by 0.9 at worst, and was too wide in 7 and too narrow in 2. It lay from 0.27 eV below to 2.61 eV above the 19 measured optical gaps, which excitons can lower, and differed from them by 32% in the median. Spin–orbit coupling was included in 24 of those tests."}, "notes": ["For the gap with spin–orbit coupling, each band edge is moved as the coupling moves it in r²SCAN.", "Excitons absorb light below this gap: by some tens of meV in a covalent semiconductor, by up to several tenths of an eV in an oxide, and by 1 to 4 eV where molecular ions or separate groups, such as NO₂⁻ or VO₄³⁻, hold them.", "Coordinates of k are in the reciprocal axes of the conventional cell."], "caution": "Some of these results are doubtful; see the notes after them.", "values": {"band_gap_eV": 4.46, "gap_type": "direct, or nearly so", "valence_top_at": "Γ", "conduction_bottom_at": "Γ", "least_direct_gap_eV": 4.46, "numerical_error_eV": 0.25, "quasiparticle_weight_at_valence_top": 0.74, "quasiparticle_weight_at_conduction_bottom": 0.77, "gap_between_the_same_states_in_r²SCAN_eV": 3.07, "gap_between_the_same_states_with_bare_exchange_eV": 14.1, "band_gap_with_spin_orbit_eV": 4.36, "least_direct_gap_with_spin_orbit_eV": 4.36}, "measured": ["Measured: band gap 2.36 eV (powder, UV-vis diffuse reflectance)."], "structure": {"cell": {"a": 5.552, "c": 28.278}, "sites": [["Ba", "3a", 0, 0, 0], ["Ta", "6c", 0, 0, 0.1307], ["V", "6c", 0, 0, 0.3984], ["O", "6c", 0, 0, 0.3404], ["O", "9d", 0.5, 0, 0.5], ["O", "18h", 0.1614, 0.8386, 0.0832]], "relaxed_in": "r²SCAN", "starting_structure": "a calculated one, made by putting other elements into a structure from the Materials Project or the Crystallography Open Database and relaxing it with the learned potential PET-OMat"}, "ground_state": {"method": "r²SCAN", "program": "dft", "energy_above_hull_meV_per_atom": 0, "band_gap_eV": 3.07, "band_gap_with_spin_orbit_eV": 2.97, "magnetic_order": "none"}, "notes_on_the_results": {"notes": ["Other k-points, in another valley or along a flat band, lie so near an edge in energy that whether the gap is direct is too close to tell. Taken at face value, the valence band is about as high at the zone-boundary point k = (0, 0, 1.5) as at Γ.", "On 32 k-points, with the screening and the empty bands cut off at 100 eV, G₀W₀'s gap is an unconverged 4.51 eV between the final edge states. Extrapolating the mesh, from 16 and 32 points, changes that by −0.01 eV. The DFT code's own correction for the incomplete basis, taken from two further runs on that finer mesh, one without it and one with it and with the program's own choice of bands and screening cutoff, changes it by −0.04 eV. The numerical error is about ±0.25 eV, mostly from the basis. The basis's share of that error isn't measured for this crystal, but is taken as 40% of the correction, and at least 0.25 eV.", "The compact d levels of V converge very slowly with the basis in GW, so where they form a band edge, the gap rests on the DFT code's correction for that basis, and may be off by a few tenths of an eV. Its accuracy isn't established for V, where the error may be larger.", "As is usual, this G₀W₀ takes only the self-energy's diagonal, and linearises the quasiparticle equation. The weights Z are from the runs without the basis correction.", "The DFT code gives the quasiparticle levels and their correction for the basis, and our own scripts extrapolate them in k-points and interpolate them onto a denser mesh of k-points."]}, "run_times": {"this_property": ["G₀W₀@r²SCAN quasiparticle energies with their ground state (16 atoms, 16 k-points, 635 bands, 100 eV screening cutoff): 45 s on 4 vCPUs (Intel Xeon).", "G₀W₀@r²SCAN quasiparticle energies with their ground state (16 atoms, 32 k-points, 635 bands, 100 eV screening cutoff): 34 s on 16 vCPUs (Intel Xeon).", "G₀W₀@r²SCAN quasiparticle energies without the basis correction, with their ground state (16 atoms, 32 k-points, 635 bands, 100 eV screening cutoff): 92 s on 4 vCPUs (Intel Xeon).", "G₀W₀@r²SCAN quasiparticle energies with the basis correction, with their ground state (16 atoms, 32 k-points, 424 bands, 100 eV screening cutoff): 78 s on 4 vCPUs (Intel Xeon).", "r²SCAN+SOC single point with band energies (16 atoms, 32 k-points, with a search for the band edges over many further k-points): 12 s on 16 vCPUs (Intel Xeon).", "Together these used 27 vCPU-minutes."]}}